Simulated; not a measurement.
{"formula": "Y3Ga2Si3", "space_group": "Cmcm", "property": "orbital make-up of the electronic states", "method": {"name": "r²SCAN, with Löwdin's projections of the states", "program": "our DFT code", "known_error": "In our tests on 61 crystals, our DFT code and VASP agreed within 0.05 eV on a centre and 1 point on a share nine times in ten, but another choice of orbitals often changes a share by 10 to 60% of itself, and typically moves a centre by 0.1 eV, or by 0.3 for an early metal's d and 0.7 for a metal's p."}, "notes": ["Our DFT code projects the states on free atoms' orbitals, made orthogonal by Löwdin's method, and our own script averages over energy, so counts and shares are approximate.", "A shell's centre is the mean energy of the middle 80% of its filled states, over all its element's atoms, and its marks are the means around their 10% and 90% points. Its count includes its share of the bonds, so a formally empty shell has one too.", "Energies are from the Fermi level, and states are counted down to −17 eV. A shell may have gaps between its marks, so its centre is a mean and needn't be a level. Weight in a distant band can pull a mark far out, and the centre too.", "Densities of states are of both spins, and are converged to about 5%, except beside narrow peaks and in dips. Those at the Fermi level are averaged over about 0.1 eV, so beside a steep edge they take in its tail.", "The rest of the states lies in shells that aren't named, such as most elements' outer s, or in no orbital, as between the atoms. Most metals' empty p shells aren't projected on, so their neighbours' counts and shares take in part of that weight.", "The d shell of Y is wide enough to take in part of the neighbours' states, so its weight in the filled states and at the Fermi level can be too high."], "structure": {"cell": {"a": 4.079, "b": 10.725, "c": 14.94}, "sites": [["Y", "4c", 0, 0.0636, 0.25], ["Y", "8f", 0, 0.3592, 0.0931], ["Ga", "8f", 0, 0.3524, 0.6216], ["Si", "4c", 0, 0.7922, 0.25], ["Si", "8f", 0, 0.0758, 0.0543]], "relaxed_in": "r²SCAN", "starting_structure": "a calculated one from the Alexandria database"}, "values": {"filled_shells": {"Y 4d": {"electrons_per_atom": 2.2, "centre_eV": -2.33, "lower_mark_eV": -7.6, "upper_mark_eV": -0.4}, "Ga 4s": {"electrons_per_atom": 1.0, "centre_eV": -7.83, "lower_mark_eV": -10.6, "upper_mark_eV": -3.3}, "Ga 4p": {"electrons_per_atom": 2.3, "centre_eV": -3.65, "lower_mark_eV": -8.8, "upper_mark_eV": -0.9}, "Si 3p": {"electrons_per_atom": 2.9, "centre_eV": -3.55, "lower_mark_eV": -7.5, "upper_mark_eV": -1.2}}, "states_at_the_fermi_level_per_eV_per_atom": 0.36, "mean_states_per_eV_per_atom_in_ranges_from_the_fermi_level": {"−1.5 to 0 eV": 0.47, "−0.3 to 0 eV": 0.41, "0 to 0.3 eV": 0.29, "0 to 1.5 eV": 0.4}, "shares_at_the_fermi_level_percent": {"Y 4d": 57, "Si 3p": 18, "Ga 4p": 13, "Ga 4s": 3, "the rest": 9}, "states_at_the_fermi_level_per_eV_per_atom_of_its_element": {"Y 4d": 0.54, "Ga 4s": 0.049, "Ga 4p": 0.19, "Si 3p": 0.17}}, "ground_state": {"method": "r²SCAN", "program": "our DFT code", "energy_above_hull_meV_per_atom": 74, "magnetic_order": "none"}, "notes_on_the_results": {"notes": ["Within 1.5 eV of the Fermi level the density of states, per eV and atom and averaged over about 0.1 eV, is highest (0.67) at −1.35 eV. It stays above half of that from −1.48 to +0.08 eV. Within 1.5 eV of the Fermi level it is lowest (0.24) at +0.25 eV."]}, "run_times": {"this_property": ["Our DFT code, r²SCAN single point with density of states (16 atoms, 243 k-points, 1,445-point k-mesh for the density of states): 47 s on 16 vCPUs (AMD EPYC)."]}}